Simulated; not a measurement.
{"formula": "MoBr3", "space_group": "P6_3/mcm", "property": "magnetocrystalline anisotropy and orbital moments", "method": {"name": "r²SCAN with spin–orbit coupling, in the projected form, by second variation, without the spins' canting", "program": "dft", "known_error": "On insulators with first-row d³ or high-spin d⁵ ions in our tests, it missed the measured anisotropy by up to 0.35 meV per magnetic atom. On eight of those in the DFT code, second variation missed by up to 0.13 meV, which was half of that crystal's measured value, and gave the wrong sign for one with a tiny anisotropy. r²SCAN has no unique form for spins that can tilt. On 60 random magnets with small cells, in the DFT code but with older PAW data and coarser k-meshes, the spin–orbit part in its multicollinear form, which we trust less, differed from the projected form's by a median of 21%, and had the other sign for 6."}, "notes": ["Spin–orbit coupling is added to the collinear state by second variation. In r²SCAN the spin moments within atomic spheres are Mo ±2.07 μB. This calculation leaves out the U, so its moments and gap differ from the ground state's. Without spin–orbit coupling, and on a rough k-mesh, the gap is about 2.2 eV.", "With 4d and 5d ions we have set three insulators against measurements, whose sizes are uncertain by a factor of two or three. For SrRu₂O₆ and NaOsO₃ r²SCAN gave the measured easy axis, but a smaller size, by up to about five times, or fifteen with canting left out. For (NH₄)₂ReF₆, with rubidium standing in for its ammonium, it gave about twice the size that a powder's susceptibility suggests, and the other sign.", "The anisotropy is for 0 K, and includes the dipolar energy. We haven't tested the orbital moments against measurements.", "The remaining notes are on the crystal's structure and ground state.", "A real form can lie above another if it is made at high pressure or temperature. DFT can also misrank two forms, as r²SCAN puts rutile above anatase, and hcp Co above bcc.", "r²SCAN+U+rVV10 can choose the wrong magnetic order, or give one to a crystal that really has none."], "caution": "The crystal's structure or ground state is in some doubt; see the notes after the results.", "structure": {"cell": {"a": 6.558, "c": 6.422}, "sites": [["Mo", "2b", 0, 0, 0], ["Br", "6g", 0.3158, 0, 0.25]], "relaxed_in": "r²SCAN+U+rVV10 (U = 2.7 eV on Mo)", "starting_structure": "a measured one from the Crystallography Open Database"}, "values": {"anisotropy_constant_MJ_per_m3": -0.55, "anisotropy_energy_meV_per_magnetic_atom": -0.41, "easy_plane_at_right_angles_to": "c", "direction_is_clear_of_the_known_error": true, "orbital_moments_μB": {"spins along c": {"Mo": -0.012}, "spins along [1 −1 0]": {"Mo": -0.011}}}, "ground_state": {"method": "r²SCAN+U+rVV10", "program": "dft", "energy_above_hull_meV_per_atom": 31, "magnetic_order": "antiferromagnetic"}, "notes_on_the_results": {"notes": ["In the calculated order, spins are opposed in all of the Mo–Mo pairs at 3.21 Å. The real crystal's pattern can be another.", "The spins lie in the plane at right angles to c. Along c they cost 0.41 meV per magnetic atom more, so K = −0.55 MJ/m³.", "In meV per magnetic atom, the energy along [1 −1 0] less that along c is made of −0.384 from spin–orbit coupling in second variation and −0.028 from the dipolar fields between the atoms (without a sample's shape). Half the change in each element's spin–orbit energy is Mo −0.315, Br −0.078. That splits what two elements cause together equally between them, and would add up to the first part if second order were exact.", "Orbital moments are means over a site's atoms, projected on orthogonalised (Löwdin) atomic orbitals, in second variation, and positive where parallel to the atom's spin.", "The dipolar part is summed over the spin density of the run without spin–orbit coupling. It leaves out each atom's field on itself, taking an atom to be all the points that lie nearest to it. With touching spheres as the atoms, it would be −0.030 meV per magnetic atom, in place of −0.028.", "In its projected form, r²SCAN sees the spin density only along the direction that is being tested, so a tilt of the spins away from that direction has no exchange field. Symmetry lets the spins cant when they lie along some of these directions. The projected form leaves out the energy of that canting, which can exceed the whole anisotropy, and reverse its sign. Second variation in the multicollinear form, which includes canting but can also give an ion a false anisotropy, above all one of spin ½, would make the whole energy along [1 −1 0] less that along c −0.41 meV per magnetic atom, in place of −0.41.", "The finest k-mesh has 144 points, with a smearing of 0.05 eV. The directions are compared by their free energies at that smearing. The PAW data and the cutoff, of 495 eV, are the defaults of the DFT code.", "The remaining notes are on the crystal's structure and ground state.", "The crystal's relaxation began in space group Pmmn with 16 atoms in the primitive cell, and ended within 0.03 Å of the higher symmetry of space group P6_3/mcm.", "The crystal lies 31 meV per atom above another structure of this formula, one built by analogy with a form of CrBr₃, in space group R-3.", "The gap in r²SCAN+U+rVV10 may be too narrow, but a U on Mo or W can also open a gap in a crystal that is really a metal.", "A U works against bonds between atoms of Mo or W, and favours moments in their place: in our tests with r²SCAN, it removed the pairs of MoO₂'s measured structure, and took the real La₂Mo₂O₇ from 9 to 67 meV per atom above the hull. Here such atoms have moments and lie near enough to bond, so those moments, the structure and any gap may be false, and the crystal may seem more stable than it is."]}, "run_times": {"this_property": ["r²SCAN single point (16 atoms, 18 k-points, spin-polarised): 24 s on 4 vCPUs (Intel Xeon).", "NumPy and SciPy, dipolar sum over the spin density: 19 s on 4 vCPUs (Intel Xeon).", "r²SCAN single point with force-theorem magnetic anisotropy, continued from the converged state, 3 runs (16 atoms, 18 k-points, spin-polarised): from 1.9 min to 5.8 min (144-point k-mesh for the non-self-consistent bands) on 4 vCPUs (Intel Xeon), summing to 12 min.", "Together these used 50 vCPU-minutes."]}}